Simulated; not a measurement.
{"formula": "BaTiTeO6", "space_group": "P312", "property": "lattice thermal conductivity", "of": {"temperature_K": 600}, "method": {"name": "the phonons' Boltzmann equation with three-phonon, four-phonon and isotope scattering, and wave-like tunnelling between branches, on forces from r²SCAN", "program": "The DFT code, phono3py 4.13 and FourPhonon 1.3, with our own scripts for the force constants", "known_error": "In our test of r²SCAN near 300 K on 44 crystals that are bonded in three dimensions, it lay typically 13% above single crystals' measured values and 50% above polycrystals', and one in ten was off by a factor of 2."}, "notes": ["The crystal is taken as perfectly ordered, and any mixing of its elements on one kind of site, as in a solid solution, would usually lower the conductivity, and greatly if their masses differ widely.", "The conductivity is a mean over directions, for the perfect lattice as it is at 0 K, whether or not that survives to this temperature.", "The force constants were fitted to the forces in 158 randomly displaced supercells, with Born charges found by perturbation theory with r²SCAN.", "The strongest bonds set the cubic forces' share, which says little of a loosely held atom.", "The carriers' medians are weighted by the heat that each mode carries, and that of the free path needn't be the product of the other two. These medians follow whichever modes still carry the heat, so more scattering can raise them.", "Branches are counted from the lowest at each wavevector.", "The phonons' mesh has 1,089 wavevectors, and a listed mode's share of the heat is that of all its equivalent wavevectors together. The modes nearest Γ also stand for the longer waves that the mesh misses, so their shares, and those of the lowest frequencies, depend on the mesh.", "Tunnelling between branches is in the conductivity, and is left out of the shares of the heat and of the medians.", "Wavevectors q are in the reciprocal axes of the conventional cell.", "The values leave out spin–orbit coupling.", "The remaining notes are on the crystal's structure and ground state.", "The gap in r²SCAN is typically 20 to 30% too narrow, by our tests."], "caution": "Some of these results are doubtful; see the notes after them.", "values": {"conductivity_W_per_m_K": 2.6, "conductivity_by_axis_W_per_m_K": {"a": 3.0, "b": 3.0, "c": 1.7}, "isotopically_pure_conductivity_W_per_m_K": 2.6, "conductivity_in_100_nm_grains_W_per_m_K": 2.2, "conductivity_by_axis_within_one_100_nm_grain_W_per_m_K": {"a": 2.6, "b": 2.6, "c": 1.4}, "frequency_below_which_heat_is_carried_in_100_nm_grains_cm-1": {"50%": 65, "90%": 247}, "percent_of_heat_by_the_lowest_three_branches_in_100_nm_grains": 68, "lattice_thermal_diffusivity_mm2_per_s": 1.0, "isochoric_heat_capacity_MJ_per_m3_K": 2.51, "heat_carriers": {"median_free_path_nm": 10, "median_speed_km_per_s": 2.8, "median_lifetime_ps": 4.2, "percent_of_heat_capacity_that_carries_half_the_heat": 1.8}, "frequency_below_which_heat_is_carried_cm-1": {"50%": 60, "90%": 205}, "percent_of_heat_by_frequency_cm-1": {"0 to 50": 41, "50 to 100": 35, "100 to 150": 8, "150 to 200": 5, "200 to 250": 2, "250 to 300": 1, "300 to 350": 3, "over 350": 5}, "percent_of_heat_by_branch": {"1": 22, "2": 24, "3": 27, "4": 3, "5": 3, "6": 5, "7 to 27": 16}, "modes_that_carry_the_most_heat": [{"branch": 3, "at": "q = (1/11, 0, 0)", "equivalent_wavevectors": 6, "frequency_cm-1": 42, "speed_km_per_s": 6.0, "lifetime_ps": 16, "percent_of_heat": 7.7}, {"branch": 2, "at": "q = (1/11, 0, 1/9)", "equivalent_wavevectors": 12, "frequency_cm-1": 28, "speed_km_per_s": 2.9, "lifetime_ps": 23, "percent_of_heat": 4.6}, {"branch": 3, "at": "q = (1/11, 0, 1/9)", "equivalent_wavevectors": 12, "frequency_cm-1": 49, "speed_km_per_s": 5.4, "lifetime_ps": 6.5, "percent_of_heat": 4.4}, {"branch": 3, "at": "q = (0, 0, 1/9)", "equivalent_wavevectors": 2, "frequency_cm-1": 30, "speed_km_per_s": 4.5, "lifetime_ps": 32, "percent_of_heat": 3.1}, {"branch": 1, "at": "q = (1/11, 0, 1/9)", "equivalent_wavevectors": 12, "frequency_cm-1": 26, "speed_km_per_s": 3.4, "lifetime_ps": 9.9, "percent_of_heat": 2.6}, {"branch": 2, "at": "q = (1/11, 0, 0)", "equivalent_wavevectors": 6, "frequency_cm-1": 24, "speed_km_per_s": 3.5, "lifetime_ps": 11, "percent_of_heat": 1.7}, {"branch": 2, "at": "q = (1/11, 1/11, 0)", "equivalent_wavevectors": 6, "frequency_cm-1": 37, "speed_km_per_s": 3.1, "lifetime_ps": 12, "percent_of_heat": 1.2}, {"branch": 3, "at": "q = (1/11, 1/11, 0)", "equivalent_wavevectors": 6, "frequency_cm-1": 68, "speed_km_per_s": 4.4, "lifetime_ps": 5.7, "percent_of_heat": 1.1}], "heat_capacity_weighted_anharmonic_linewidth_percent_of_frequency": 3.8, "cubic_forces_at_classical_thermal_displacements_percent_of_harmonic": 20, "four_phonon_percent_of_heat_carrying_phonons_scattering": 12, "tunnelling_percent_of_conductivity": 13}, "structure": {"cell": {"a": 5.233, "c": 5.748}, "sites": [["Ba", "1a", 0, 0, 0], ["Ti", "1d", "1/3", "2/3", 0.5], ["Te", "1f", "2/3", "1/3", 0.5], ["O", "6l", 0.3937, 0.0057, 0.6904]], "relaxed_in": "r²SCAN", "starting_structure": "a calculated one, made by putting other elements into a structure from the Materials Project or the Crystallography Open Database and relaxing it with the learned potential PET-OMat"}, "ground_state": {"method": "r²SCAN", "program": "dft", "energy_above_hull_meV_per_atom": 0, "magnetic_order": "none"}, "notes_on_the_results": {"notes": ["The conductivity would be 13% higher without four-phonon scattering, and unchanged in the relaxation-time approximation.", "Our own correction for the longest sound waves, which phono3py's mesh samples poorly, gives 9% of the conductivity.", "The grains' walls are taken to scatter every phonon. The conductivity in grains includes 0.33 W/(m K) of tunnelling, which was calculated again with the walls' scattering added to the modes' widths. The values by axis within one grain include tunnelling.", "Tunnelling isn't calculated again for the mean values without four-phonon scattering and with one isotope of each element, but is held at 0.33 W/(m K).", "By the fitted force constants, the lowest optical mode at Γ is 94 cm⁻¹, moving the atoms mostly perpendicular to c, with 66% of its kinetic energy on Ba, 16% on Te and 13% on O; and the lowest mode of the waves that double the cell, at L, is 37 cm⁻¹, moving the atoms mostly perpendicular to c, with 59% of its kinetic energy on Ba, 18% on O and 15% on Te. Under 40 cm⁻¹ the fit can be off by tens of cm⁻¹, and can hide a weak instability. A mode can be low because its atoms are heavy, so these shares needn't show which atom is held most loosely.", "A separate calculation of its harmonic spectrum, by frozen waves, found no imaginary mode at its own wavevectors."]}, "run_times": {"this_property": ["Drawing of randomly displaced supercells: 2 s on 4 vCPUs (AMD EPYC).", "r²SCAN single point, 146 runs: from 8 s (27 atoms, 9 k-points) to 25 s (45 atoms, 2×2×2 k-mesh) on 4 vCPUs (AMD EPYC), summing to 37 min.", "r²SCAN single point, 16 runs (45 atoms): from 7 s to 10 s (both of those: 9 k-points) on 16 vCPUs (AMD EPYC), summing to 2.3 min.", "r²SCAN DFPT permittivity and Born charges with their ground state (9 atoms, 5×5×5 k-mesh, further k-points of its own for the field's response): 10 s on 16 vCPUs (AMD EPYC).", "phono3py and FourPhonon, phonon Boltzmann transport with three-phonon scattering and randomly sampled four-phonon processes, after a fit of force constants to given forces (9 atoms, 1,089 three-phonon q-points): 3.8 min on 16 vCPUs (AMD EPYC).", "Together these used 4.1 vCPU-hours."]}}